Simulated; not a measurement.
{"formula": "RbBa2NpO5", "space_group": "Immm", "property": "effective masses", "method": {"name": "r²SCAN without spin–orbit coupling or phonons, as the bare bands' conductivity masses, averaged over each edge's carriers at 300 K", "program": "Our DFT code and BoltzTraP2 26.3.1"}, "notes": ["A carrier's mass is the harmonic mean over directions.", "The distance to the next band is the least at one k-point, among the states within 0.1 eV of the edge.", "The masses are averaged over magnetic domains.", "The moments are held in their order, which a real crystal may have lost at 300 K. Another order, even of nearly the same energy, can halve or double a heavy mass.", "Values are capped at 50 mₑ. A heavier mass is only rough, and the interpolation's noise can make it far too light.", "The magnetic cell is 4 times as large as the crystal's primitive cell. That folds the bands, so the next band can be the same one, brought from another wavevector.", "In reality an actinide's 5f bands are much changed by spin–orbit coupling and by correlation, which are left out, so the figures for any edge that is made of them are only a rough guide.", "The remaining notes are on the crystal's structure and ground state.", "A partly filled 5f shell has several states in r²SCAN, and a calculation can end in one that is up to 0.1 eV per atom above the lowest, with another gap and another ranking of the magnetic orders.", "The ground state's moments on neptunium are the spins alone, without the orbital moments that spin–orbit coupling brings. The real moments on neptunium, and their order, may be quite different, or they may vanish.", "r²SCAN puts the filled 5f levels of neptunium too high and the empty ones too low, so the real gap may be much wider than r²SCAN's, as it was by 1.5 to 2 eV in our tests of three dioxides.", "With spin–orbit coupling a gap in r²SCAN is usually too narrow, so it needn't be nearer the real one than the gap without.", "r²SCAN can choose the wrong magnetic order, or give one to a crystal that really has none."], "caution": "Some of these results are doubtful; see the notes after them.", "structure": {"cell": {"a": 4.423, "b": 6.561, "c": 12.275}, "sites": [["Rb", "2a", 0, 0, 0], ["Ba", "4j", 0.5, 0, 0.2765], ["Np", "2c", 0.5, 0.5, 0], ["O", "2d", 0.5, 0, 0.5], ["O", "8l", 0, 0.2147, 0.3702]], "relaxed_in": "r²SCAN", "starting_structure": "a calculated one from the Alexandria database"}, "values": {"electron_mass_mₑ": "over 50", "electron_masses_by_direction_mₑ": {"along b": "over 50", "along a": "over 50", "along c": "over 50"}, "electron_density_of_states_mass_mₑ": 24, "effective_density_of_conduction_states_at_300_K_per_cm3": 3e+21, "distance_to_the_next_conduction_band_of_its_spin_eV": 0.0, "hole_mass_mₑ": 43, "hole_masses_by_direction_mₑ": {"along b": 15, "along a": "over 50", "along c": "over 50"}, "hole_density_of_states_mass_mₑ": 12, "effective_density_of_valence_states_at_300_K_per_cm3": 1e+21, "distance_to_the_next_valence_band_of_its_spin_eV": 0.29}, "ground_state": {"method": "r²SCAN", "program": "our DFT code", "energy_above_hull_meV_per_atom": 12, "magnetic_order": "antiferromagnetic"}, "repeats": [{"of": "a calculation of effective masses", "report": ["Carrier masses, on the structure that our DFT code relaxed, by BoltzTraP2 on VASP's bands in r²SCAN without spin–orbit coupling, whose gap is 1.07 eV. They are averaged over the carriers in all of a band edge's valleys at 300 K, with one relaxation time, and over magnetic domains.", "Electrons: 93 mₑ along b, 220 along a and 260 along c, with a harmonic mean of 160. Their density-of-states mass, with all bands and valleys, is 24.3 mₑ. At the edge's own wavevector, the next band of its spin lies 0.06 eV higher. Among the states within 0.1 eV of the edge, that vertical distance falls to zero.", "Holes: 15.0 mₑ along b, 300 along a and 860 along c, with a harmonic mean of 42.3. Their density-of-states mass, with all bands and valleys, is 11.8 mₑ. At the edge's own wavevector, the next band of its spin lies 0.31 eV lower. Among the states within 0.1 eV of the edge, that vertical distance falls to about 0.29 eV.", "A mass over 50 mₑ is only rough, and the interpolation's noise can make it far too light.", "The magnetic cell is 4 times as large as the crystal's primitive cell. That folds the bands, so the next band can be the same one, brought from another wavevector.", "The interpolation failed this tool's checks on a uniform k-mesh of 100 points, so these masses are from one of 240, with any finer points near the band edges.", "Each run chooses its own uniform k-mesh, which here has 240 points, so part of any difference from another run may be the mesh's.", "A check of the slopes at some points suggests that the interpolation makes the electrons about 9% too heavy.", "In reality an actinide's 5f bands are much changed by spin–orbit coupling and by correlation, which are left out, so the figures for any edge that is made of them are only a rough guide."], "run_times": {"this_calculation": ["BoltzTraP2, band interpolation and Boltzmann transport, 2 runs (36 atoms, 20 bands): 4 s (244 irreducible k-points) and 5 s (41 irreducible k-points) on 4 vCPUs (AMD EPYC)."]}}], "notes_on_the_results": {"notes": ["Electrons: 94 mₑ along b, 210 along a and 250 along c, with a harmonic mean of 160. Their density-of-states mass, with all bands and valleys, is 24.4 mₑ. At the edge's own wavevector, the next band of its spin lies 0.06 eV higher. Among the states within 0.1 eV of the edge, that vertical distance falls to zero.", "Holes: 15.1 mₑ along b, 310 along a and 890 along c, with a harmonic mean of 42.6. Their density-of-states mass, with all bands and valleys, is 11.9 mₑ. At the edge's own wavevector, the next band of its spin lies 0.30 eV lower. Among the states within 0.1 eV of the edge, that vertical distance falls to about 0.29 eV.", "The gap of these bands, 1.07 eV, is well under HSE06's, 3.01, so their edges may be other states than the real ones, or have other shapes.", "The remaining notes are on the crystal's structure and ground state.", "The ground state's band edges weren't searched for again with spin–orbit coupling, so its gap with that may be too wide."], "on_the_method": {"known_error": "We have no test on magnets or on bands as narrow as its electrons' and holes', whose masses depend strongly on the functional, and whose real carriers often hop as small polarons."}}, "run_times": {"this_property": ["Our DFT code, r²SCAN single point with band energies, 5 runs (36 atoms, 72 k-points, spin-polarised): from 78 s (bands at 1 k-point) to 11 min (bands at 320 k-points) on 16 vCPUs (Intel Xeon), summing to 28 min.", "BoltzTraP2, band interpolation and Boltzmann transport (36 atoms, 20 bands, 41 irreducible k-points): 5 s on 4 vCPUs (Intel Xeon).", "Together these used 7.3 vCPU-hours."]}}